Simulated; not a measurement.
{"reaction": "Sc(nPr)Cl2 → ScCl2 + nPr", "what": "Loss of nPr from dichloro(propyl)scandium as a radical, in the gas", "ligands": {"nPr": "propyl"}, "about": "Each species is calculated as one uncharged molecule in vacuum, in its lowest form found, whatever its form in a real solid, liquid or vapour. Molecules are chosen to fill series, and some have never been made.", "series": ["Loss of nPr from M(nPr)Cl2 as a radical, in the gas", "Loss of X from ScCl2X as a radical, in the gas", "Loss of nPr from Sc(nPr)Z2 as a radical, in the gas"], "method": {"program": "The DFT code, in Gaussian basis sets, with all electrons and scalar relativity (X2C).", "structures": "Shapes, conformers and spins were searched with the learned potential OrbMol-v2. The lowest few of each spin were then relaxed in PBE0-D3(BJ), which also gave the harmonic vibrations. That used x2c-TZVPPall on C and H, and the energies' basis on other atoms.", "energies": "Single points on those structures, each with a search for lower electronic states, in x2c-TZVPPall (quadruple zeta from K on) with added diffuse functions, and with no counterpoise correction. Open shells are unrestricted, and so is a singlet where that lowers it. Each species has the spin that is lowest in ωB97M-V, which is the main method. ωB97M(2) is a double hybrid. Its second-order term can fail badly for a partly filled d shell, above all in the first row.", "CCSD(T)": "On restricted Hartree–Fock orbitals, in x2c-TZVPPall, plus MP2's change on going to x2c-QZVPPall with added diffuse functions. Hf to Hg instead have cc-pwCVTZ-PP and cc-pwCVQZ-PP, with core potentials. The valence is correlated, with any shells just under it, and the rest is frozen. It isn't extrapolated to a complete basis.", "thermal_terms": "An ideal gas at 1 bar, of rigid rotors with PBE0-D3(BJ)'s unscaled harmonic vibrations. The entropy of modes under about 100 cm⁻¹ is damped by Grimme's formula. Only one conformer counts, so entropies and free energies of floppy molecules are rough. All the methods share these terms, and the spin–orbit shift.", "charges_and_bond_orders": "Intrinsic charges and spin populations come from the DFT code's own form of intrinsic atomic orbitals, and bond orders are Wiberg–Mayer indices in similar orbitals.", "spin_orbit_coupling": "Only degenerate radicals' first-order lowering is counted, from their PBE0 orbitals, or for a free atom from the DFT code's built-in PBE atom."}, "check_against_measurements": "This reaction counts as unchecked, as the check had too few cases like it. On 30 measured transition metals' bond enthalpies (nearly all to F, Cl or methyl, and none of them to Zr or Hf), ωB97M-V is off by a mean of 18 kJ/mol (4.8%), and passes the marks that were set beforehand.", "check_of_the_search": "Of 139 random reactions that were searched again, with 2.5 times the effort and other random starts, 0 of 263 species and 2 of 32 saddles came out over 4 kJ/mol lower. The largest fall in a barrier was 41 kJ/mol (13%). The reaction enthalpies moved by a mean of 0.1 kJ/mol (0.04%). That leaves out 1 whose repeat hadn't ended.", "products_less_reactants": {"enthalpy_at_298_K_kJ_per_mol": {"ωB97M-V": 279.0, "PBE0-D3(BJ)": 275.9, "r²SCAN-D4": 270.2, "ωB97M(2)": 287.1, "CCSD(T)": 300.0}, "agreement": "The 5 values agree on its sign. They span 30 kJ/mol, or 11% of ωB97M-V's.", "its_parts_kJ_per_mol": {"ωB97M-V electronic energy": 287.1, "spin–orbit shift": 0.0, "PBE0-D3(BJ) zero-point energy": -10.1, "heating to 298 K": 2.0}, "PBE0-D3(BJ)_entropy_at_298_K_J_per_mol_K": 185, "ωB97M-V_Gibbs_energy_at_1_bar_kJ_per_mol": {"298 K": 224, "500 K": 185, "700 K": 147}, "D3(BJ)_dispersion's_part_of_PBE0's_value_kJ_per_mol": 14.7}, "the_broken_bond_in_PBE0-D3(BJ)": {"ligand": "nPr", "distances_Å": {"Sc–C": 2.124}, "bond_order": 0.81, "relaxed_force_constant_N_per_m": 180, "ligand's_intrinsic_charge_e": -0.29, "ligand's_Bader_charge_e": -0.49, "electronic_energy_to_part_the_unrelaxed_fragments_kJ_per_mol": 328, "their_relaxation_afterwards_kJ_per_mol": {"the rest": -2, "the ligand": -43}}, "ceilings_on_the_rate": {"method": "A rough ceiling, as no path was searched: the equilibrium constant, times the rate at which the two products would rejoin if every collision of hard spheres 5 Å across did so, and at most kT/h. A barrier to rejoining, a change of spin or the need to line up makes the real rate lower, perhaps by powers of ten. It's the forward rate alone, in the high-pressure limit, so a small molecule at a reactor's pressure can be far slower, and a surface far faster. The rates aren't checked against measurements, and an error of 10 kJ/mol changes one 8-fold at 300 °C. The methods share their entropies, whose error can be tenfold too, and isn't in the spread.", "200 °C": {"log10_of_the_rate_per_s": {"ωB97M-V": -11.2, "PBE0-D3(BJ)": -10.8, "r²SCAN-D4": -10.2, "ωB97M(2)": -12.1, "CCSD(T)": -13.5}, "spread_across_methods_in_powers_of_ten": 3.3, "in_ωB97M-V": {"set_by": "the products' parting", "ΔH_kJ_per_mol": 278, "log10_of_the_prefactor_of_exp(−ΔH/RT)_per_s": 19.5}}, "300 °C": {"log10_of_the_rate_per_s": {"ωB97M-V": -5.8, "PBE0-D3(BJ)": -5.5, "r²SCAN-D4": -5.0, "ωB97M(2)": -6.5, "CCSD(T)": -7.7}, "spread_across_methods_in_powers_of_ten": 2.7, "in_ωB97M-V": {"set_by": "the products' parting", "ΔH_kJ_per_mol": 276, "log10_of_the_prefactor_of_exp(−ΔH/RT)_per_s": 19.4}}, "400 °C": {"log10_of_the_rate_per_s": {"ωB97M-V": -2.0, "PBE0-D3(BJ)": -1.8, "r²SCAN-D4": -1.4, "ωB97M(2)": -2.7, "CCSD(T)": -3.7}, "spread_across_methods_in_powers_of_ten": 2.3, "in_ωB97M-V": {"set_by": "the products' parting", "ΔH_kJ_per_mol": 275, "log10_of_the_prefactor_of_exp(−ΔH/RT)_per_s": 19.3}}}, "species": [{"species": "Sc(nPr)Cl2", "name": "dichloro(propyl)scandium", "formula": "C3H7Cl2Sc", "spin": "singlet", "starts_relaxed": {"by the learned potential": 32, "by DFT, until clearly higher": 3}, "in_PBE0-D3(BJ)": {"bonds_to_the_centre": [{"ligand": "nPr", "count": 1, "distances_Å": {"Sc–C": 2.124}, "bond_order": 0.81, "relaxed_force_constant_N_per_m": 180, "ligand's_intrinsic_charge_e": -0.29}, {"ligand": "Cl", "count": 2, "distances_Å": {"Sc–Cl": 2.308}, "bond_order": 0.85, "relaxed_force_constant_N_per_m": 190, "ligand's_intrinsic_charge_e": -0.49}], "angles_degrees": {"C–Sc–Cl": [114], "Cl–Sc–Cl": [127]}, "centre's_charge_e": {"intrinsic": 1.27, "Bader": 1.92}, "dipole_moment_D": 4.32, "highest_filled_level_eV": -7.05, "orbital_gap_eV": 5.49, "zero_point_energy_kJ_per_mol": 247.0, "entropy_at_298_K_J_per_mol_K": 402, "strongest_harmonic_infrared_bands_[cm⁻¹,km/mol]": [[180, 39], [364, 34], [385, 41], [493, 154], [587, 56]], "atoms_Å": "Sc 0.000 0.000 0.000; C 1.837 0.425 1.556; C 0.996 -0.551 2.423; C -0.169 -1.258 1.703; H 1.303 1.356 1.277; H 2.698 0.790 2.111; H 2.269 -0.048 0.655; H 0.623 0.027 3.269; H 1.704 -1.281 2.820; H 0.072 -2.298 1.475; H -1.089 -1.228 2.286; Cl 0.841 -1.046 -1.877; Cl -1.376 1.850 0.067"}}, {"species": "ScCl2", "name": "scandium dichloride", "formula": "Cl2Sc", "spin": "doublet", "⟨S²⟩_in_ωB97M-V": 0.751, "starts_relaxed": {"by the learned potential": 8, "by DFT, until clearly higher": 3}, "in_PBE0-D3(BJ)": {"bonds_to_the_centre": [{"ligand": "Cl", "count": 2, "distances_Å": {"Sc–Cl": 2.284}, "bond_order": 0.89, "relaxed_force_constant_N_per_m": 189, "ligand's_intrinsic_charge_e": -0.49}], "angles_degrees": {"Cl–Sc–Cl": [135]}, "centre's_charge_e": {"intrinsic": 0.98, "Bader": 1.46}, "centre's_intrinsic_spin_population": 1.03, "dipole_moment_D": 3.52, "highest_filled_level_eV": -5.46, "orbital_gap_eV": 2.85, "zero_point_energy_kJ_per_mol": 5.2, "entropy_at_298_K_J_per_mol_K": 300, "strongest_harmonic_infrared_bands_[cm⁻¹,km/mol]": [[350, 75], [462, 177]], "atoms_Å": "Sc 0.000 0.000 0.000; Cl 2.242 -0.283 -0.335; Cl -1.872 -0.150 -1.300"}}, {"species": "nPr", "name": "propyl radical", "formula": "C3H7", "smiles": "[CH2]CC", "spin": "doublet", "⟨S²⟩_in_ωB97M-V": 0.753}], "run_times": ["search over shapes, conformers and spins, with the learned potential OrbMol-v2, 3 runs (3 to 13 atoms): 13 to 54 s each on 4 vCPUs (AMD EPYC).", "PBE0-D3(BJ) relaxations and vibrations, in the DFT code (13 atoms): 176 s on 8 vCPUs (AMD EPYC).", "single points in four functionals, with PBE0's charges and bond orders, in the DFT code (13 atoms): 74 s on 8 vCPUs (AMD EPYC).", "PBE0-D3(BJ) relaxations and vibrations, in the DFT code, 2 runs (3 to 10 atoms): 15 to 293 s each on 4 vCPUs (AMD EPYC).", "single points in four functionals, with PBE0's charges and bond orders, in the DFT code, 2 runs (3 to 10 atoms): 35 to 111 s each on 4 vCPUs (AMD EPYC).", "CCSD(T) in a triple-zeta basis, and MP2 in a quadruple-zeta one, in the DFT code (13 atoms): 78 s on 16 vCPUs (AMD EPYC).", "CCSD(T) in a triple-zeta basis, and MP2 in a quadruple-zeta one, in the DFT code (3 atoms): 61 s on 4 vCPUs (AMD EPYC).", "CCSD(T) in a triple-zeta basis, and MP2 in a quadruple-zeta one, in the DFT code (10 atoms): 22 s on 8 vCPUs (AMD EPYC).", "PBE0-D3(BJ) single points of the two unrelaxed fragments, in the DFT code (3 atoms): 10 s on 4 vCPUs (AMD EPYC)."]}